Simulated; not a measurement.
{"formula": "BiNi2InO6", "space_group": "R3", "property": "electronic permittivity and Born charges", "method": {"name": "HSE06 perturbation theory, with the ions held, on the structure from r²SCAN+U (U = 2.4 eV on Ni), in its magnetic order", "program": "dft", "known_error": "In our tests of HSE06 on 15 magnetic insulators, beside four in which it gave no value or didn't finish, the electronic permittivity was typically 6% from the measured one, and no crystal's mean error was much over 10%, except in two compounds of Eu, whose values were 20 and 51% too high."}, "notes": ["The indices and the reflectance, at normal incidence, hold well below the gap and above the vibrations, and the polarisability is by Clausius and Mossotti's relation. A single permittivity is a mean over directions, and the single index and the reflectance follow from the mean electronic permittivity. The principal indices are listed lowest first, and the birefringence is their spread.", "Tensors have x along a and y in the plane of a and b, and a Born tensor is that of the atom at its site's listed position, with a row for each direction of the field. An element's sites are numbered in the structure's order.", "The structure's stability wasn't tested in HSE06.", "The values leave out spin–orbit coupling.", "The remaining notes are on the crystal's structure and ground state.", "In our tests on oxides of divalent Mn or Ni, the gap in r²SCAN with a U was mostly too narrow, by up to 1.8 eV.", "r²SCAN+U can choose the wrong magnetic order, or give one to a crystal that really has none."], "caution": "Some of these results are doubtful; see the notes after them.", "values": {"electronic_permittivity": 5.22, "refractive_index": 2.28, "principal_refractive_indices": [2.241, 2.306, 2.306], "birefringence": 0.065, "reflectance_below_the_gap": 0.153, "electronic_polarisability_Å3_per_formula_unit": 16.2, "electronic_permittivity_tensor": [[5.32, 0, 0], [0, 5.32, 0], [0, 0, 5.02]], "born_charges_e": [{"site": "Bi", "mean": 4.7, "tensor": [[4.7, -0.34, 0], [0.34, 4.7, 0], [0, 0, 4.72]]}, {"site": "Ni1", "mean": 2.04, "tensor": [[1.94, -0.21, 0], [0.21, 1.94, 0], [0, 0, 2.23]]}, {"site": "Ni2", "mean": 1.91, "tensor": [[2.03, 0.14, 0], [-0.14, 2.03, 0], [0, 0, 1.65]]}, {"site": "In", "mean": 3.73, "tensor": [[3.68, 0.62, 0], [-0.62, 3.68, 0], [0, 0, 3.83]]}, {"site": "O1", "mean": -2.05, "tensor": [[-2.12, -0.22, 0.48], [-0.08, -2.02, -0.08], [0.57, -0.11, -2.02]]}, {"site": "O2", "mean": -2.07, "tensor": [[-2.27, -0.04, 0.13], [-0.04, -1.82, 0.41], [0.14, 0.53, -2.13]]}]}, "structure": {"cell": {"a": 5.318, "c": 14.183}, "sites": [["Bi", "3a", 0, 0, 0], ["Ni", "3a", 0, 0, 0.2054], ["Ni", "3a", 0, 0, 0.7039], ["In", "3a", 0, 0, 0.494], ["O", "9b", 0.0382, 0.3579, 0.2731], ["O", "9b", 0.0477, 0.688, 0.7716]], "relaxed_in": "r²SCAN+U (U = 2.4 eV on Ni)", "starting_structure": "a calculated one from the Alexandria database"}, "ground_state": {"method": "r²SCAN+U", "program": "dft", "energy_above_hull_meV_per_atom": 0, "magnetic_order": "ferrimagnetic"}, "notes_on_the_results": {"notes": ["Where the gap without exact exchange is narrow or closed, as it is here, HSE06's electronic permittivity can be far off. In our test on PbS, as HSE06 relaxed it, it was 24% too low.", "The remaining notes are on the crystal's structure and ground state.", "Its opposed Ni moments are equal, as in an antiferromagnet, and it counts as ferrimagnetic only because no symmetry relates their sites."]}, "run_times": {"this_property": ["HSE06 single point (10 atoms, 4×4×4 k-mesh, spin-polarised): 39 s on 16 vCPUs (Intel Xeon).", "HSE06 DFPT permittivity and Born charges with their ground state (10 atoms, 4×4×4 k-mesh, further k-points of its own for the field's response, spin-polarised): 26 min on 16 vCPUs (Intel Xeon).", "Together these used 7.1 vCPU-hours."]}}